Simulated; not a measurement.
{"formula": "Ti4GeSi", "space_group": "P4/mcc", "property": "optical response and colour of a metal", "method": {"name": "r²SCAN", "program": "dft", "known_error": "In our tests on 21 metals, its reflectance near 633 nm missed the measured one by 4 percentage points in the median, but by 19 to 28 in copper, TiN and AuAl₂, and in an earlier test by 38 in VN."}, "notes": ["The spectrum is that of independent particles, without local fields or spin–orbit coupling. The free electrons' damping isn't calculated, but taken as 0.1 eV. The transitions between bands are smeared by 0.1 eV, and their lifetimes, which would smooth peaks and dips, are left out.", "A reflectance is a flat surface's at normal incidence, and the colour is that of its mirror reflection in daylight. They and ε are means over polarisations. The film is free-standing and has that mean ε, and the sunlight is AM1.5G. The sphere is far smaller than the wavelength, and a value for a range is a mean over photon energy.", "The lowest plasmon is taken as the first energy at which ε₁ rises through zero with an ε₂ under 2, or under 5 if that zero is sharp. The strongest peak of energy loss can lie far higher. Over 8 eV ε₁ often grazes zero, so the plasmon can be many eV wide, and another zero could have counted. Its energy hasn't been tested against measurement."], "values": {"unscreened_plasma_energy_of_free_electrons_eV": 3.1, "least_unscreened_plasma_energy_over_polarisations_eV": 2.48, "polarisation_of_plasmon_and_onset": "along c", "lowest_plasmon_eV": 18.12, "interband_onset_eV": null, "reflectance_percent": {"450 nm": 51, "550 nm": 52, "633 nm": 54, "650 nm": 54}, "permittivity_at_633_nm": {"ε1": 1.5, "ε2": 21}, "interband_ε2": {"0.5 eV": 46, "0.75 eV": 40, "1 eV": 32, "1.25 eV": 27, "1.5 eV": 23, "2 eV": 21, "3 eV": 14, "5 eV": 12}, "colour_CIELAB": {"L*": 77, "a*": 3, "b*": 2, "C*": 3}, "sunlight_absorbed_by_an_opaque_piece_percent": 44, "daylight_through_a_10_nm_film_percent": 25, "width_of_hyperbolic_range_eV": 0.0, "absorption_of_a_small_sphere_in_water_um2_per_um3": {"400 to 700 nm": 15, "700 to 1350 nm": 5.1}, "mean_interband_ε2_from_800_to_2500_nm": 33}, "structure": {"cell": {"a": 6.158, "c": 4.994}, "sites": [["Ti", "8m", 0.156, 0.3503, 0], ["Ge", "2a", 0, 0, 0.25], ["Si", "2c", 0.5, 0.5, 0.25]], "relaxed_in": "r²SCAN", "starting_structure": "a calculated one from the Alexandria database"}, "ground_state": {"method": "r²SCAN", "program": "dft", "energy_above_hull_meV_per_atom": 44, "magnetic_order": "none"}, "notes_on_the_results": {"notes": ["The free electrons' plasma energy is 3.10 eV (2.5 across c and 4.1 along c). The plasmon is given for light polarised along c, where the crystal conducts best. That polarisation's ε₁ first rises through zero at 1.94 eV, but with an ε₂ of 18 that is too damped to count as a plasmon. The lowest zero that is sharp, or has little loss, is the plasmon at 18.12 eV.", "Up to 8 eV, the mean ε₂ of the transitions between bands has a local peak of 12 at 5.1 eV. For light polarised along c, the ε₂ of the transitions between bands is already over 1 at 0.3 eV, the lowest energy that is looked at, so no onset is given. A clear window, in which it stays under 1 just above the plasmon, is looked for only where the plasmon lies under 5 eV.", "At 633 nm, depending on the polarisation, it reflects 55% across c and 52% along c, a contrast of 3 points.", "The absorption of a small sphere of it in water has no strong, clear peak between 0.5 and 5 eV, but rises to 38 μm² per μm³ by 5 eV. The sphere's plasmon needs ε₁ near −3.5 and a small ε₂.", "From 0.40 eV to 1.93 eV, ε₁ is negative for one polarisation and positive for another, and that is the widest of several such stretches. But to count as hyperbolic it has to be larger in size than ε₂ in both, and no such range is 0.05 eV wide. Within that stretch it comes nearest at 0.63 eV, where ε is 18 + 40i across c and −48 + 52i along c."]}, "run_times": {"this_property": ["r²SCAN single point with independent-particle optics (12 atoms, 300 k-points, 150-point k-mesh for the optics, 166 bands, k·p interpolation between the k-points): 94 s on 4 vCPUs (AMD EPYC)."]}}